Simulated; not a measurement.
{"formula": "Ca2FeIr3Ge4", "space_group": "P-4m2", "property": "magnetic ground state among collinear orders", "method": {"name": "r²SCAN", "program": "dft", "known_error": "On metals of V to Ni other than oxides and halides in our tests, it told rightly whether a magnet has a net moment or is an antiferromagnet in 82 of 96, made strong magnets' net moments 14% too large on average, and gave moments to 13 of 22 that have no magnetic order. Its competing phases and elements may have used any of our builds. Put on one zero, their energies agreed within 0.13 meV per atom in nine of ten, but about one magnetic run in fifty ended in another state."}, "notes": ["The moments are spins alone, and a site's is that within a sphere whose radius is about 0.4 of its atom's shortest bond.", "A label such as Ir2 counts that element's sites, in the structure's order.", "The values with spin–orbit coupling rest on a further run, with no atom moved and the spins started along c. All the others leave it out.", "r²SCAN puts the magnetic metals Cr, Fe and Co too low in energy beside many of their compounds, so one that has been made can seem unstable, most of all where that element is among its competing phases.", "Plain r²SCAN's moments in the antiferromagnetic metals that we tested were about right where the measured ones are large, but 1 to 2 μB too high where those are about 2 μB or less. Plain r²SCAN also gives moments, small or large, to many metals that have no magnetic order."], "caution": "Some of these results are doubtful; see the notes after them.", "values": {"magnetic_order": "antiferromagnetic", "kind_of_order_is_decided_in_this_method": true, "net_moment_μB_per_formula_unit": 0.0, "site_moments_μB": {"Fe": [2.69, -2.69], "Ir2": [0.05, -0.05, 0.0], "Ge3": [0.06, -0.06, 0.0]}, "with_spin_orbit": {"sizes_of_spin_moments_μB": {"Fe": 2.69}}, "without_it_on_the_same_k_points": {"sizes_of_spin_moments_μB": {"Fe": 2.7}}, "list_of_orders": [{"order": "the ground state's order (spins opposed in half of the Fe–Fe pairs at 4.18 Å and none at 10.27 Å)", "energy_meV_per_magnetic_atom": -71}, {"order": "spins opposed in half of the Fe–Fe pairs at 4.18 Å and all at 10.27 Å", "energy_meV_per_magnetic_atom": -63}, {"order": "spins opposed in half of the Fe–Fe pairs at 4.18 Å and half at 10.27 Å", "energy_meV_per_magnetic_atom": -57}, {"order": "spins opposed in all of the Fe–Fe pairs at 4.18 Å and none at 10.27 Å", "energy_meV_per_magnetic_atom": -18.6}, {"order": "parallel spins", "energy_meV_per_magnetic_atom": 0}]}, "structure": {"cell": {"a": 4.121, "c": 10.513}, "sites": [["Ca", "2g", 0, 0.5, 0.2487], ["Fe", "1a", 0, 0, 0], ["Ir", "1b", 0.5, 0.5, 0], ["Ir", "2g", 0, 0.5, 0.6296], ["Ge", "1c", 0.5, 0.5, 0.5], ["Ge", "1d", 0, 0, 0.5], ["Ge", "2g", 0, 0.5, 0.8668]], "relaxed_in": "r²SCAN", "starting_structure": "a calculated one from the Alexandria database"}, "ground_state": {"method": "r²SCAN", "program": "dft", "energy_above_hull_meV_per_atom": 87}, "notes_on_the_results": {"notes": ["By their coarse meshes of k-points, the list's energies can be several meV off.", "Spins are opposed in half of the Fe–Fe pairs at 4.12 Å and in all at 5.83 Å. The spins form alternating (100) layers, 4.1 Å apart.", "This is the lowest state found from eight collinear starts. The list's distances and energies, per Fe, are from rougher runs with fewer k-points, on the structure to which parallel spins first relaxed. With the two compared states relaxed and with the full k-points, this state lies 64 meV per Fe below parallel spins. The list leaves out further states, from −1.1 up.", "In its magnetic order, a distortion strains the crystal by up to 0.7% and shifts atoms by up to 0.01 Å, which is averaged out in the structure that is given."]}}